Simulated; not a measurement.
{"formula": "Cd2SiO4", "space_group": "Fddd", "property": "relaxed structure and ground state", "method": {"name": "RPBE", "program": "dft", "in_general": "The crystal is relaxed with density functional theory in a plane-wave PAW code, using RPBE, a GGA functional, with spin. DFT starts from a learned potential's guess (PET-MAD or PET-OMat) where that lies near the starting structure, and from the starting structure too where the guess goes far. A few collinear magnetic orders are tried wherever a moment survives, and the relaxation keeps the starting symmetry unless such an order lowers it. All this is at 0 K, for perfectly ordered crystals, without zero-point energy, spin–orbit coupling, a Hubbard U or long-range dispersion forces."}, "values": {"volume_Å3_per_atom": 13.56, "density_g_per_cm3": 5.54, "formation_energy_eV_per_atom": -1.686, "band_gap_eV": 1.49, "least_direct_gap_eV": 1.57, "magnetic_order": "none"}, "structure": {"origin_choice": 2, "cell": {"a": 6.212, "b": 10.191, "c": 11.993}, "sites": [["Cd", "16f", 0.125, 0.4364, 0.125], ["Si", "8a", 0.125, 0.125, 0.125], ["O", "32h", 0.028, 0.2732, 0.4494]], "relaxed_in": "RPBE", "starting_structure": "a calculated one from the Materials Project", "before_relaxation": {"space_group": "Fddd", "origin_choice": 2, "cell": {"a": 6.018, "b": 9.836, "c": 11.923}, "sites": [["Cd", "16f", 0.125, 0.4408, 0.125], ["Si", "8a", 0.125, 0.125, 0.125], ["O", "32h", 0.0307, 0.2712, 0.4487]]}}, "notes_on_the_results": {"notes": ["Relaxed Cd₂SiO₄: space group Fddd, 14 atoms in the primitive cell, 13.56 Å³ per atom, 5.54 g/cm³", "Neighbours: Cd has 6 O (2 at 2.23, 2 at 2.49 and 2 at 2.50 Å) [distorted CdO₆ trigonal prism]. Si has 4 O at 1.67 Å [SiO₄ tetrahedron, angles 103 to 115°]. O has 1 Si at 1.67 Å and 3 Cd (1 at 2.23, 1 at 2.49 and 1 at 2.50 Å). The shortest Cd–Si distance is 3.17 Å and Cd–Cd 3.35 Å.", "Formation energy: −1.686 eV per atom, from hcp Cd (space group P6_3/mmc), Si (space group Fd-3m) and O₂ molecules.", "Magnetism: no moments survive from a start with parallel spins.", "Band gap (RPBE): 1.49 eV, indirect, from a point near k = (0, 0, 0.66) to Γ. The least direct gap is 1.57 eV, at Γ. Here k is in the reciprocal axes of the conventional cell."]}, "run_times": {"this_calculation": ["RPBE single point, 2 runs (14 atoms): 8 s (63 k-points, spin-polarised) and 10 s (192 k-points) on 4 vCPUs (Intel Xeon).", "RPBE relaxation (14 atoms, 63 k-points, 8 steps): 11 s on 4 vCPUs (Intel Xeon).", "RPBE single point with band energies, 3 runs (14 atoms, 48 k-points): from 4 s (bands at 19 k-points) to 12 s (bands at 57 k-points) on 4 vCPUs, summing to 22 s.", "Together these used 3.4 vCPU-minutes."]}}